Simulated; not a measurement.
{"formula": "Y6SeO12", "space_group": "R-3", "property": "point defect", "of": {"defect": "O vacancy", "site": ["O", "18f", 0.0436, 0.1772, 0.8925]}, "method": {"name": "r²SCAN supercell at one k-point, searched from several starting structures in PBEsol, corrected for its size, and set against HSE06's band edges", "program": "VASP 6.6.1, with our DFT code for the band edges and the permittivity, and pydefect 0.10.1 for the correction", "known_error": "Seven anion vacancies' levels were 0.6 eV from measured ones on average; formation energies were 0.5 eV off for Schottky and Frenkel pairs, nearly all in halides, and a like calculation of neutral oxygen vacancies was 0.8 eV off."}, "notes": ["The remaining notes are on the crystal's structure and ground state.", "The gap in r²SCAN is typically 20 to 30% too narrow, by our tests."], "caution": "Some of these results are doubtful; see the notes after them.", "structure": {"cell": {"a": 9.664, "c": 9.29}, "sites": [["Y", "18f", 0.045, 0.2554, 0.6456], ["Se", "3a", 0, 0, 0], ["O", "18f", 0.0337, 0.2266, 0.4033], ["O", "18f", 0.0436, 0.1772, 0.8925]], "relaxed_in": "r²SCAN", "starting_structure": "a guess, made by putting other elements into another crystal's structure, and relaxing or resizing it with learned potentials"}, "values": {"host_band_gap_eV": 3.92, "stable_charges": [2, 1, 0], "further_charges_may_be_stable": true, "transition_levels": [{"charges": "+2/+1", "above_valence_band_eV": 1.78, "below_conduction_band_eV": 2.14}, {"charges": "+1/0", "above_valence_band_eV": 1.79, "below_conduction_band_eV": 2.13}], "formation_energy_with_fermi_level_at_valence_band_top_eV": {"+2": -1.63, "+1": 0.15, "0": 1.93}, "formation_energy_with_fermi_level_in_mid_gap_eV": 1.93, "growth_for_these_energies": {"chemical_potentials_from_elements_at_0_K_eV": {"O": -0.63}, "in_equilibrium_with": ["the phases into which the crystal would decompose, in its place", "solid Y₂O₃ from the Materials Project", "solid Y₂O₂(SeO₄) (structure by analogy)", "solid Y₂(SeO₃)₃ (structure by analogy)"]}, "unpaired_electrons": {"+2": 0, "+1": 1, "0": 0}, "capture_of_a_carrier": {"charge_before": 1, "captures": "electron", "zero_phonon_line_eV": 2.13, "relaxation_energy_eV": 1.15, "mean_phonon_energy_meV": 64, "huang_rhys_factor": 17.8, "classical_barrier_to_nonradiative_capture_eV": 0.21, "emission_peak_if_radiative_eV": 0.98, "emission_width_at_300_K_eV": 0.69}}, "ground_state": {"method": "r²SCAN", "program": "our DFT code", "energy_above_hull_meV_per_atom": 8, "magnetic_order": "none"}, "notes_on_the_results": {"notes": ["Charges from +2 to 0 were calculated, in a supercell of 76 atoms whose images lie 9.7 Å apart. There, at one mean-value k-point, away from Γ, VASP relaxed six defect structures with PBEsol, and then, with r²SCAN, the best at each charge that the defect held. A relaxation stops, often at its first step in the second functional, once it is predicted to gain under 4 meV more in the first or 8 meV in the second, and that gain is counted. One that runs out of steps may have up to 50 meV left. The size correction (after Kumagai and Oba) uses a static permittivity of 14.3 to 15.6 by axis. Of two sites it is on the one that is lowest at a charge of +2, by 0.07 eV in PBEsol. Its other charges were started only there, and on another site its levels may differ.", "Aligned by the mean electrostatic potential, HSE06's valence-band top lies 0.77 eV below r²SCAN's, and its conduction-band bottom 0.42 eV above r²SCAN's, whose gap is 2.72 eV with the supercell's settings. Unless it is said below, a deep level stays put while those edges move, so its depth changes by that edge's shift.", "At a charge of +2, its nearest Se (at first 1.84 Å away) moves about 0.25 Å outwards. At a charge of +1, with one unpaired electron and 89% of the atoms' spin on one Se and four O, its nearest Se (at first 1.84 Å away) moves about 0.1 Å outwards. At a charge of 0, its nearest Se (at first 1.84 Å away) moves by under 0.05 Å on average.", "By these energies the crystal can't form from O₂ at 1000 K and 1 bar (−1.10 eV for O), so, of the growths that its competing phases allow, the one that needs the least of that gas is taken, whether or not it is the best. These energies put the crystal 8 meV per atom above its competing phases of other formulas, which is within the functional's error, so it is taken as level with them, which narrows the chemical potentials' range or fixes them.", "At a charge of +1 the defect can capture an electron from the conduction-band bottom, which frees 2.13 eV. The atoms then move, by 1.8 amu^½ Å in mass-weighted distance, and give 1.15 eV to phonons, so the emission peaks at 0.98 eV. Of that relaxation, 0.31 eV is the correction for the cell's size, mostly for the ions' polarisation beyond it. The motion and its forces are only those within the cell. By the forces that set off that motion, the phonons' mean energy is 64 meV, and so the Huang–Rhys factor is 18. That makes the band 0.64 eV wide at half its height in the cold, and 0.69 eV at 300 K. The two states' parabolas cross 0.21 eV up, which is the classical barrier to capture without light. Any error in HSE06's gap passes into these energies. Stiff modes rule the phonons' mean energy, so the Huang–Rhys factor is a lower bound. The electron is taken from its band's edge, though by this method it first traps itself in this crystal, by perhaps 1.00 eV, which would lower the zero-phonon line by as much. In our tests in GaN, this method's emission peaks were 0.15 to 0.9 eV too low.", "No run was made at a negative charge, since the search stops where PBEsol shows no level of the defect's own for more electrons, so such a state isn't ruled out.", "With the Fermi level less than 0.82 eV above the valence-band top its energy is below zero, so it would form until it had pushed the Fermi level back.", "The charge +1 is stable by only 0.01 eV, which is within this method's error, so it may not be stable at all. HSE06 often makes so wide a gap too narrow, by a few tenths of an eV or, in the widest, by over 2 eV, so levels may lie further from one edge or both than is given, and one just inside the true gap may be missed. The edges' error also passes into the formation energies of charged states, and of those with a shallow or localised carrier."]}, "run_times": {"this_property": ["Our DFT code, r²SCAN single point (19 atoms, 54 k-points): 7 s on 4 vCPUs (Intel Xeon).", "Our DFT code, HSE06 single point with band energies (19 atoms, 54 k-points, bands at 1 k-point): 68 s on 16 vCPUs (Intel Xeon).", "Our DFT code, r²SCAN single point with band energies (19 atoms, 100 k-points, bands at 4 k-points): 12 s on 4 vCPUs (Intel Xeon).", "Our DFT code, r²SCAN DFPT Γ-point phonons, permittivity and Born charges with their ground state (19 atoms, 81 k-points, further k-points of its own for the field's response): 54 s on 16 vCPUs (AMD EPYC).", "pydefect, finite-size charge corrections, 8 runs: 2 to 3 s each on 4 vCPUs, summing to 21 s.", "Its runs, timed or not, include those on the perfect crystal, and any on an element, but not those behind its hull of competing phases."]}}